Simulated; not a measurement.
{"reaction": "Si(NHEt)(NMe2)3 → Si(NH2)(NMe2)3 + C2H4", "what": "Loss of an alkene from NHEt in tris(dimethylamino)(ethylamino)silane, in the gas", "ligands": {"NHEt": "ethylamido", "NMe2": "dimethylamido", "NH2": "amido"}, "about": "Each species is calculated as one uncharged molecule in vacuum, in its lowest form found, whatever its form in a real solid, liquid or vapour. Molecules are chosen to fill series, and some have never been made.", "series": ["Loss of an alkene from NHEt in M(NHEt)(NMe2)3, in the gas", "Loss of an alkene from X in Si(NMe2)3X, in the gas", "Loss of an alkene from NHEt in Si(NHEt)Z3, in the gas"], "method": {"program": "The DFT code, in Gaussian basis sets, with all electrons and scalar relativity (X2C).", "structures": "Shapes, conformers and spins were searched with the learned potential OrbMol-v2. The lowest few of each spin were then relaxed in PBE0-D3(BJ), which also gave the harmonic vibrations. That used x2c-TZVPPall on C and H, and the energies' basis on other atoms.", "energies": "Single points on those structures, each with a search for lower electronic states, in x2c-TZVPPall (quadruple zeta from K on) with added diffuse functions, and with no counterpoise correction. Open shells are unrestricted, and so is a singlet where that lowers it. Each species has the spin that is lowest in ωB97M-V, which is the main method. ωB97M(2) is a double hybrid.", "CCSD(T)": "On restricted Hartree–Fock orbitals, in x2c-TZVPPall, plus MP2's change on going to x2c-QZVPPall with added diffuse functions. Hf to Hg instead have cc-pwCVTZ-PP and cc-pwCVQZ-PP, with core potentials. The valence is correlated, with any shells just under it, and the rest is frozen. It isn't extrapolated to a complete basis.", "thermal_terms": "An ideal gas at 1 bar, of rigid rotors with PBE0-D3(BJ)'s unscaled harmonic vibrations. The entropy of modes under about 100 cm⁻¹ is damped by Grimme's formula. Only one conformer counts, so entropies and free energies of floppy molecules are rough. All the methods share these terms, and the spin–orbit shift.", "charges_and_bond_orders": "Intrinsic charges and spin populations come from the DFT code's own form of intrinsic atomic orbitals, and bond orders are Wiberg–Mayer indices in similar orbitals.", "spin_orbit_coupling": "Only degenerate radicals' first-order lowering is counted, from their PBE0 orbitals, or for a free atom from the DFT code's built-in PBE atom."}, "check_against_measurements": "This kind of step is unchecked, as the check had no such case. On 16 measured enthalpies of reductive elimination (of H2, CH4, SiH4 or a halogen, mostly from groups 13 and 14), ωB97M-V is off by a mean of 11 kJ/mol (3.7%), and passes the marks that were set beforehand.", "check_of_the_search": "Of 139 random reactions that were searched again, with 2.5 times the effort and other random starts, 0 of 263 species and 2 of 32 saddles came out over 4 kJ/mol lower. The largest fall in a barrier was 41 kJ/mol (13%). The reaction enthalpies moved by a mean of 0.1 kJ/mol (0.04%). That leaves out 1 whose repeat hadn't ended.", "products_less_reactants": {"enthalpy_at_298_K_kJ_per_mol": {"ωB97M-V": 70.0, "PBE0-D3(BJ)": 83.4, "r²SCAN-D4": 73.2, "ωB97M(2)": 70.8, "CCSD(T)": 65.6}, "agreement": "The 5 values agree on its sign. They span 18 kJ/mol, or 25% of ωB97M-V's.", "its_parts_kJ_per_mol": {"ωB97M-V electronic energy": 82.5, "spin–orbit shift": 0.0, "PBE0-D3(BJ) zero-point energy": -16.5, "heating to 298 K": 4.0}, "PBE0-D3(BJ)_entropy_at_298_K_J_per_mol_K": 173, "ωB97M-V_Gibbs_energy_at_1_bar_kJ_per_mol": {"298 K": 18, "500 K": -18, "700 K": -55}, "D3(BJ)_dispersion's_part_of_PBE0's_value_kJ_per_mol": 15.6}, "barrier": {"path": "One step, in the reactant's spin, in which a hydrogen moves from the alkyl group's second carbon to the ligand's donor atom, whose bond to that group breaks. No other mechanism was searched, and one may be faster.", "search": "It's the lowest found in 48 tries with the learned potential OrbMol-v2, refined in PBE0-D3(BJ). Only the potential's own saddle, which lies close by, was followed downhill to both sides.", "check_against_measurements": "This kind of step is unchecked, as the check had no such case. A check on 9 measured activation energies (of β-hydride elimination from alkyls of B, Al and Ga, and of the decay of SiH4, Si2H6 and GeH4) missed its marks, as only 5 gave a saddle in PBE0. With ωB97M-V added for such saddles, 9 of the same cases give one, and ωB97M-V is off by a mean of 10 kJ/mol (6.3%), and most on Si2H6, whose saddle lies under its products. Its changes between like molecules are 83% off, and too few are clear for a verdict.", "from_the_separate_reactants_to_the_saddle_without_tunnelling": {"enthalpy_at_298_K_kJ_per_mol": {"ωB97M-V": 288.7, "PBE0-D3(BJ)": 282.4, "r²SCAN-D4": 279.0, "ωB97M(2)": 290.6, "CCSD(T)": 289.8}, "agreement": "The 5 values agree on its sign. They span 12 kJ/mol, or 4% of ωB97M-V's.", "its_parts_kJ_per_mol": {"ωB97M-V electronic energy": 304.0, "spin–orbit shift": 0.0, "PBE0-D3(BJ) zero-point energy": -15.0, "heating to 298 K": -0.3}, "PBE0-D3(BJ)_entropy_at_298_K_J_per_mol_K": 0, "ωB97M-V_Gibbs_energy_at_1_bar_kJ_per_mol": {"298 K": 289, "500 K": 289, "700 K": 289}, "D3(BJ)_dispersion's_part_of_PBE0's_value_kJ_per_mol": -1.1}, "saddle_in_PBE0-D3(BJ)": {"imaginary_wavenumber_cm⁻¹": 877, "breaking": [{"bond": "C–H", "length_Å": 1.762, "order": 0.27}, {"bond": "N–C", "length_Å": 1.563, "order": 0.85}], "forming": [{"bond": "N–H", "length_Å": 1.128, "order": 0.59}], "moving_hydrogen's_intrinsic_charge_e": 0.29, "centre's_intrinsic_charge_e": 1.5, "atoms_Å": "Si 0.000 0.000 0.000; C 1.732 -0.670 -3.435; C 0.517 -1.139 -2.715; N 0.942 -0.944 -1.224; H 1.848 -0.458 -1.690; H 1.542 0.094 -4.189; H 2.338 -1.474 -3.853; H -0.367 -0.517 -2.863; H 0.225 -2.190 -2.813; H 1.264 -1.831 -0.844; C 1.641 -0.688 2.100; N 1.043 0.355 1.302; C 1.659 1.646 1.487; H 1.575 -0.453 3.169; H 2.703 -0.833 1.859; H 1.123 -1.636 1.940; H 2.719 1.643 1.200; H 1.149 2.398 0.886; H 1.601 1.956 2.537; C -1.772 -0.891 1.940; N -1.264 -0.981 0.593; C -2.129 -1.724 -0.291; H -1.104 -0.294 2.559; H -1.864 -1.887 2.391; H -2.768 -0.427 1.969; H -1.702 -1.788 -1.292; H -3.120 -1.258 -0.379; H -2.276 -2.747 0.077; C 0.272 2.112 -1.797; N -0.531 1.374 -0.848; C -1.738 2.058 -0.456; H -0.324 2.361 -2.683; H 0.643 3.055 -1.374; H 1.129 1.527 -2.140; H -2.356 2.284 -1.334; H -2.329 1.438 0.219; H -1.528 3.009 0.053"}}, "rates": {"method": "Transition-state theory for this one path, with no tunnelling or recrossing. It's capped where the step or its reverse would outrun the collisions of hard spheres 5 Å across. It's the forward rate alone, in the high-pressure limit, so a small molecule at a reactor's pressure can be far slower, and a surface far faster. The rates aren't checked against measurements, and an error of 10 kJ/mol changes one 8-fold at 300 °C. The methods share their entropies, whose error can be tenfold too, and isn't in the spread.", "200 °C": {"log10_of_the_rate_per_s": {"ωB97M-V": -18.9, "PBE0-D3(BJ)": -18.2, "r²SCAN-D4": -17.8, "ωB97M(2)": -19.1, "CCSD(T)": -19.0}, "spread_across_methods_in_powers_of_ten": 1.3, "in_ωB97M-V": {"set_by": "the saddle", "ΔH_kJ_per_mol": 289, "log10_of_the_prefactor_of_exp(−ΔH/RT)_per_s": 13.0}}, "300 °C": {"log10_of_the_rate_per_s": {"ωB97M-V": -13.3, "PBE0-D3(BJ)": -12.7, "r²SCAN-D4": -12.4, "ωB97M(2)": -13.4, "CCSD(T)": -13.3}, "spread_across_methods_in_powers_of_ten": 1.1, "in_ωB97M-V": {"set_by": "the saddle", "ΔH_kJ_per_mol": 289, "log10_of_the_prefactor_of_exp(−ΔH/RT)_per_s": 13.0}}, "400 °C": {"log10_of_the_rate_per_s": {"ωB97M-V": -9.3, "PBE0-D3(BJ)": -8.8, "r²SCAN-D4": -8.5, "ωB97M(2)": -9.4, "CCSD(T)": -9.4}, "spread_across_methods_in_powers_of_ten": 0.9, "in_ωB97M-V": {"set_by": "the saddle", "ΔH_kJ_per_mol": 288, "log10_of_the_prefactor_of_exp(−ΔH/RT)_per_s": 13.1}}}, "species": [{"species": "Si(NHEt)(NMe2)3", "name": "tris(dimethylamino)(ethylamino)silane", "formula": "C8H24N4Si", "spin": "singlet", "starts_relaxed": {"by the learned potential": 40, "by DFT, until clearly higher": 2}, "in_PBE0-D3(BJ)": {"bonds_to_the_centre": [{"ligand": "NHEt", "count": 1, "distances_Å": {"Si–N": 1.716}, "bond_order": 0.83, "relaxed_force_constant_N_per_m": 409, "ligand's_intrinsic_charge_e": -0.36}, {"ligand": "NMe2", "count": 3, "distances_Å": {"Si–N": 1.72}, "bond_order": 0.81, "relaxed_force_constant_N_per_m": 415, "ligand's_intrinsic_charge_e": -0.38}], "angles_degrees": {"N–Si–N": [104, 105, 111, 112, 113]}, "centre's_charge_e": {"intrinsic": 1.49, "Bader": 3.16}, "dipole_moment_D": 0.36, "highest_filled_level_eV": -5.85, "orbital_gap_eV": 5.6, "zero_point_energy_kJ_per_mol": 873.6, "entropy_at_298_K_J_per_mol_K": 573, "strongest_harmonic_infrared_bands_[cm⁻¹,km/mol]": [[1024, 395], [1330, 207], [2967, 199], [2974, 429], [3007, 307]], "atoms_Å": "Si 0.000 0.000 0.000; C 1.456 -3.291 -0.333; C 1.991 -1.890 -0.588; N 0.996 -0.940 -1.035; H 1.021 -3.714 -1.242; H 0.676 -3.271 0.431; H 2.251 -3.962 0.003; H 2.437 -1.500 0.330; H 2.806 -1.938 -1.319; H 0.695 -1.086 -1.985; C 1.107 -0.390 2.526; N 0.848 0.488 1.415; C 1.611 1.707 1.466; H 0.837 0.084 3.479; H 2.169 -0.669 2.595; H 0.525 -1.308 2.431; H 2.695 1.525 1.411; H 1.339 2.363 0.639; H 1.419 2.250 2.401; C -2.107 -0.503 1.763; N -1.358 -0.877 0.592; C -2.047 -1.840 -0.226; H -1.573 0.262 2.327; H -2.267 -1.365 2.425; H -3.101 -0.104 1.510; H -1.429 -2.132 -1.075; H -2.999 -1.450 -0.617; H -2.278 -2.749 0.345; C -1.703 2.048 -0.722; N -0.483 1.328 -0.979; C 0.388 2.013 -1.899; H -1.522 3.021 -0.241; H -2.246 2.243 -1.656; H -2.359 1.470 -0.072; H 0.657 3.020 -1.544; H 1.308 1.448 -2.042; H -0.094 2.139 -2.878"}}, {"species": "Si(NH2)(NMe2)3", "name": "aminotris(dimethylamino)silane", "formula": "C6H20N4Si", "spin": "singlet", "starts_relaxed": {"by the learned potential": 32, "by DFT, until clearly higher": 2}, "in_PBE0-D3(BJ)": {"bonds_to_the_centre": [{"ligand": "NH2", "count": 1, "distances_Å": {"Si–N": 1.719}, "bond_order": 0.84, "relaxed_force_constant_N_per_m": 383, "ligand's_intrinsic_charge_e": -0.38}, {"ligand": "NMe2", "count": 3, "distances_Å": {"Si–N": 1.719}, "bond_order": 0.8, "relaxed_force_constant_N_per_m": 406, "ligand's_intrinsic_charge_e": -0.38}], "angles_degrees": {"N–Si–N": [104, 105, 111, 112, 113]}, "centre's_charge_e": {"intrinsic": 1.51, "Bader": 3.16}, "dipole_moment_D": 0.59, "highest_filled_level_eV": -5.91, "orbital_gap_eV": 5.64, "zero_point_energy_kJ_per_mol": 722.9, "entropy_at_298_K_J_per_mol_K": 527, "strongest_harmonic_infrared_bands_[cm⁻¹,km/mol]": [[1024, 414], [1331, 213], [2970, 478], [2975, 150], [3011, 310]], "atoms_Å": "Si 0.000 0.000 0.000; N 1.667 0.293 0.297; H 2.193 -0.255 0.957; H 2.042 1.222 0.214; C -0.517 0.413 -2.689; N -0.548 0.922 -1.344; C -0.646 2.358 -1.280; H -0.489 -0.676 -2.683; H -1.415 0.721 -3.242; H 0.354 0.772 -3.257; H -0.683 2.690 -0.242; H -1.558 2.713 -1.779; H 0.204 2.857 -1.769; C 0.877 -2.439 -1.032; N -0.096 -1.692 -0.276; C -1.309 -2.428 -0.036; H 1.766 -1.834 -1.207; H 0.484 -2.759 -2.009; H 1.179 -3.347 -0.495; H -1.835 -2.682 -0.968; H -1.991 -1.849 0.588; H -1.098 -3.371 0.485; C -0.604 0.304 2.677; N -1.006 0.487 1.308; C -2.405 0.795 1.170; H 0.471 0.134 2.742; H -1.111 -0.550 3.150; H -0.836 1.193 3.277; H -2.654 1.736 1.679; H -3.047 0.015 1.606; H -2.667 0.898 0.117"}}, {"species": "C2H4", "name": "ethylene", "formula": "C2H4", "smiles": "C=C", "spin": "singlet"}], "run_times": ["search over shapes, conformers and spins, with the learned potential OrbMol-v2, 3 runs (6 to 37 atoms): 14 to 251 s each on 4 vCPUs (AMD EPYC).", "PBE0-D3(BJ) relaxations and vibrations, in the DFT code, 2 runs (31 to 37 atoms): 102 to 282 s each on 16 vCPUs (AMD EPYC).", "single points in four functionals, with PBE0's charges and bond orders, in the DFT code, 3 runs (31 to 37 atoms): 76 to 218 s each on 16 vCPUs (AMD EPYC).", "PBE0-D3(BJ) relaxations and vibrations, in the DFT code (6 atoms): 10 s on 4 vCPUs (AMD EPYC).", "single points in four functionals, with PBE0's charges and bond orders, in the DFT code (6 atoms): 17 s on 4 vCPUs (AMD EPYC).", "CCSD(T) in a triple-zeta basis, and MP2 in a quadruple-zeta one, in the DFT code, 3 runs (31 to 37 atoms): 42 to 63 s each on one H200.", "CCSD(T) in a triple-zeta basis, and MP2 in a quadruple-zeta one, in the DFT code (6 atoms): 5 s on 4 vCPUs (AMD EPYC).", "search for the saddle point, with the learned potential OrbMol-v2 (37 atoms): 1,927 s on 4 vCPUs (AMD EPYC).", "PBE0-D3(BJ) saddle search and vibrations, in the DFT code (37 atoms): 216 s on 16 vCPUs (AMD EPYC)."]}